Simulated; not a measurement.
{"formula": "Rh4Zn3Ga", "space_group": "P4/mmm", "property": "Bader charges", "method": {"name": "r²SCAN, with Bader's analysis of the density", "program": "our DFT code", "known_error": "In our tests on over 100 crystals, our DFT code's and VASP's mean charges of an element differed by 0.01 e in the median, and by about 0.3 e at most, in perchlorates, where our DFT code's match a calculation with all the electrons."}, "notes": ["A Bader charge is not an oxidation state: in a salt it's usually smaller, and in an alloy it also counts how the atoms share the space.", "Our own script averages the atoms' charges, and gives any maximum of the density on a bond between two like atoms of a non-metal or metalloid to those atoms.", "Electrons between the atoms, as in an electride, count as an atom's unless the density has a maximum there."], "values": {"mean_charges_e": {"Rh": -0.52, "Zn": 0.48, "Ga": 0.64}, "mean_basin_volumes_Å3": {"Rh": 16.1, "Zn": 10.4, "Ga": 10.8}}, "structure": {"cell": {"a": 4.224, "c": 5.968}, "sites": [["Rh", "4i", 0, 0.5, 0.2524], ["Zn", "1a", 0, 0, 0], ["Zn", "1b", 0, 0, 0.5], ["Zn", "1c", 0.5, 0.5, 0], ["Ga", "1d", 0.5, 0.5, 0.5]], "relaxed_in": "r²SCAN", "starting_structure": "a calculated one from the Open Quantum Materials Database"}, "ground_state": {"method": "r²SCAN", "program": "our DFT code", "energy_above_hull_meV_per_atom": 0, "magnetic_order": "none"}, "run_times": {"this_property": ["Our DFT code, r²SCAN single point with Bader charges (8 atoms, 810 k-points): 17 s on 4 vCPUs (AMD EPYC)."]}}